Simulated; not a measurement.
{"formula": "KLiRu2O8", "space_group": "C2/m", "property": "magnetic ground state among collinear orders", "method": {"name": "r²SCAN", "program": "dft", "known_error": "On oxides and halides that come out as metals without a U in our tests, it told rightly whether a magnet has a net moment or is an antiferromagnet in 25 of 44, and gave moments to 32 of 38 that have no magnetic order. Its competing phases and elements may have used any of our builds. Put on one zero, their energies agreed within 0.13 meV per atom in nine of ten, but about one magnetic run in fifty ended in another state."}, "notes": ["The moments are spins alone, and a site's is that within a sphere whose radius is about 0.4 of its atom's shortest bond. That holds only a third to three quarters of a 4d or 5d ion's spin.", "A label such as O1 counts that element's sites, in the structure's order.", "The polarisation is averaged over about 0.1 eV.", "Without a U, r²SCAN can turn an insulating oxide or halide with moments into a metal.", "r²SCAN can give a metal moments that are too large, or that the real one lacks, and can choose the wrong order."], "caution": "Some of these results are doubtful; see the notes after them.", "values": {"magnetic_order": "ferromagnetic", "kind_of_order_is_decided_in_this_method": false, "net_moment_μB_per_formula_unit": 2.0, "magnetisation_T": 0.12, "site_moments_μB": {"Ru": 0.39, "O1": 0.07, "O2": 0.1, "O3": 0.08}, "spin_polarisation_at_fermi_level_percent": 100, "whole_band_gap_of_the_insulating_spin_eV": 2.64, "list_of_orders": [{"order": "parallel spins", "energy_meV_per_magnetic_atom": 0}, {"order": "spins opposed in none of the Ru–Ru pairs at 3.97 Å, all at 4.62 Å and none at 4.75 Å", "energy_meV_per_magnetic_atom": 2.1}, {"order": "spins opposed in half of the Ru–Ru pairs at 3.97 Å, none at 4.62 Å and none at 4.75 Å", "energy_meV_per_magnetic_atom": 7.4}, {"order": "spins opposed in none of the Ru–Ru pairs at 3.97 Å, none at 4.62 Å and half at 4.75 Å", "energy_meV_per_magnetic_atom": 12.2}, {"order": "spins opposed in all of the Ru–Ru pairs at 3.97 Å, none at 4.62 Å and half at 4.75 Å", "energy_meV_per_magnetic_atom": 21}]}, "structure": {"cell": {"a": 8.445, "b": 5.829, "c": 7.689, "beta": 96.92}, "sites": [["K", "2a", 0, 0, 0], ["Li", "2c", 0, 0, 0.5], ["Ru", "4i", 0.3865, 0, 0.7116], ["O", "4i", 0.2415, 0, 0.5357], ["O", "4i", 0.3153, 0, 0.9123], ["O", "8j", -0.0006, 0.2556, 0.3023]], "relaxed_in": "r²SCAN", "starting_structure": "a calculated one from the Alexandria database"}, "ground_state": {"method": "r²SCAN", "program": "dft", "energy_above_hull_meV_per_atom": 52}, "notes_on_the_results": {"notes": ["By their coarse meshes of k-points, the list's energies can be several meV off.", "The magnetic order is undecided, since the lowest states are too close to rank with confidence. One of them has opposed spins and no net moment, and the values are for another.", "This is the lowest state found from 19 collinear starts. The list's distances and energies, per Ru, are from rougher runs with fewer k-points, on the structure relaxed from parallel spins. With the full k-points, and relaxed only where that promised a gain, the best other state lies 2.2 meV per Ru higher. The list leaves out further states, from +13.4 up.", "It is a half-metal, with its gap in the minority spin.", "The ground state leaves out spin–orbit coupling, which is strong on Ru, and can change or remove the moments, and with them the order and any gap."]}}